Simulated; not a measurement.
{"formula": "Sr2ZrTiO6", "space_group": "Fm-3m", "property": "orbital make-up of the electronic states", "method": {"name": "r²SCAN, with Löwdin's projections of the states", "program": "our DFT code", "known_error": "In our tests on 61 crystals, our DFT code and VASP agreed within 0.05 eV on a centre and 1 point on a share nine times in ten, but another choice of orbitals often changes a share by 10 to 60% of itself, and typically moves a centre by 0.1 eV, or by 0.3 for an early metal's d and 0.7 for a metal's p."}, "notes": ["Our DFT code projects the states on free atoms' orbitals, made orthogonal by Löwdin's method, and our own script averages over energy, so counts and shares are approximate.", "A shell's centre is the mean energy of the middle 80% of its filled states, over all its element's atoms, and its marks are the means around their 10% and 90% points. Its count includes its share of the bonds, so a formally empty shell has one too.", "What a shell has below the lowest energy that is counted, as in the 2s bands of N, O and F, is left out, so its count can be short.", "Energies are from the valence-band top, and states are counted down to −12 eV. A shell may have gaps between its marks, so its centre is a mean and needn't be a level. Weight in a distant band can pull a mark far out, and the centre too.", "The shares of the highest filled and the lowest empty state are means over any states that are degenerate with them. Those within 0.3 eV can differ, since a flatter band nearby can outweigh that state.", "The rest of the states lies in shells that aren't named, such as most elements' outer s, or in no orbital, as between the atoms. Most metals' empty p shells aren't projected on, so their neighbours' counts and shares take in part of that weight.", "The empty d shell of Sr is projected on for the shares, and not for the counts.", "The d shell of Sr is wide enough to take in part of the neighbours' states, so its weight in the filled states can be too high.", "The remaining notes are on the crystal's structure and ground state.", "The gap in r²SCAN is typically 20 to 30% too narrow, by our tests."], "values": {"filled_shells": {"Zr 4d": {"electrons_per_atom": 1.9, "centre_eV": -3.18, "lower_mark_eV": -4.1, "upper_mark_eV": -1.6}, "Ti 3d": {"electrons_per_atom": 1.9, "centre_eV": -3.22, "lower_mark_eV": -4.1, "upper_mark_eV": -2.0}, "O 2p": {"electrons_per_atom": 5.1, "centre_eV": -2.08, "lower_mark_eV": -3.8, "upper_mark_eV": -0.6}}, "shares_within_0.3_eV_of_the_valence_band_top_percent": {"O 2p": 97, "Sr 4d": 2, "the rest": 1}, "shares_within_0.3_eV_of_the_conduction_band_bottom_percent": {"Ti 3d": 68, "Zr 4d": 24, "Sr 4d": 4, "O 2p": 3, "the rest": 1}, "shares_of_the_highest_filled_state_percent": {"O 2p": 99, "the rest": 1}, "shares_of_the_lowest_empty_state_percent": {"Ti 3d": 64, "Zr 4d": 28, "Sr 4d": 6, "O 2p": 1}}, "structure": {"cell": {"a": 8.049}, "sites": [["Sr", "8c", 0.25, 0.25, 0.25], ["Zr", "4a", 0, 0, 0], ["Ti", "4b", 0.5, 0.5, 0.5], ["O", "24e", 0.2574, 0, 0]], "relaxed_in": "r²SCAN", "starting_structure": "a calculated one from the Materials Project"}, "ground_state": {"method": "r²SCAN", "program": "our DFT code", "energy_above_hull_meV_per_atom": 27, "magnetic_order": "none"}, "notes_on_the_results": {"notes": ["The remaining notes are on the crystal's structure and ground state.", "Another structure of this formula, one from the Materials Project in space group I4/m, lies 13 meV per atom below the crystal."]}, "run_times": {"this_property": ["Our DFT code, r²SCAN single point with density of states, 2 runs (10 atoms, 6×6×6 k-mesh, 12×12×12 k-mesh for the density of states): 6 to 8 s each on 16 vCPUs (AMD EPYC).", "Of these, the runs added for the analysis of the shells (methods run: r²SCAN) used 96 vCPU-seconds.", "Of these, the runs added for the analysis of the band edges (methods run: r²SCAN) used 2.1 vCPU-minutes.", "A calculation may also rest on runs that weren't added for it."]}}